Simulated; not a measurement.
{"material": "amorphous SiO₂/largely crystalline HfO₂ with an oxide layer of Dy, at 10.9×10¹⁴ cations/cm²", "family": "thinner and thicker dipole layers between amorphous silica and largely crystalline hafnia", "design": {"dopant": "Dy", "codopant": null, "share": 50, "cations": 12}, "added_cations_1e14_per_cm2": {"Dy": 10.88}, "method": "Learned potentials made this structure. NEP89 quenched the two films, and PET-MAD relaxed them, and then, with every mass set to 25 u, melted the middle of the stack at 5000 K, held it at 3200 K for 4.5 ps, cooled it to 1400 K in 9 ps and then to 100 K, and relaxed it. r²SCAN in our DFT code at 500 eV (PAW, Γ point, dipole correction) then relaxed it for up to 12 steps, towards 0.12 eV/Å. Atoms tagged 0 stayed where the potentials put them, and those tagged 2 moved as one body. The undoped stacks' and crystalline oxides' values were calculated beforehand in our DFT code, with the same PAW files. A threshold shift is the vacuum step of a blank, which is the same stack with a layer of HfO₂, less this stack's. The learned potential is poor for open 4f shells, so it melted Y in place of Dy, and only the DFT relaxation tells the two apart. There Dy is trivalent, with its 4f electrons held in the core, so their levels are left out of the gap. The blank's layer has as many cations as this one. What HSE06 adds to the blank is taken from a blank with eight. No cell was tested for whether bonds still join the silica to the hafnia.", "check_against_measurements": "At this dose the method failed its check. With La, Al and Y, mean shifts from the blank were 0.37 V off, where predicting no shift gives 0.29, though the three came out in the measured order. From the stack with no layer, which wasn't the check's zero, they were 0.20 V off. The measured values were interpolated or scaled from other doses, and the other elements and quantities are unchecked at this one. Measured with Dy alone, in other stacks: about −0.25 V from a 1 nm cap, of which an unknown share reached the interface (Van Elshocht et al., Journal of Vacuum Science and Technology B 27, 209, 2009).", "limits": "There is no silicon channel, gate metal or fixed charge, and the layer was put at the interface by hand. The potentials have no explicit long-range electrostatics. PET-MAD's energies favour large dipoles more than r²SCAN's do, so it probably exaggerates differences between layers. The slab's free faces can set its gap. The melt's height is fixed by an assumed volume for each oxide, which the added thickness mostly repeats.", "note": "This is one small glass. Its step scatters from glass to glass by 0.6 to 1.2 V, depending on the layer, so only the mean of many is a prediction. A state's shares are as our DFT code divides it among the atoms, and another division would give other shares.", "caution": "Some of these results are doubtful; see the notes after them.", "zero_of_the_shifts": "The blank only adds HfO₂ to HfO₂, which should shift nothing, yet its vacuum step lies 0.41 ± 0.05 V from that of the stack with no layer, for an unknown cause. So the zero of these shifts is unsure by about that much, and those from the blank were mostly more negative than the measured ones.", "threshold_shift_of_all_cells_V": {"mean": -0.648, "standard_error": 0.07, "cells": 127, "mean_from_the_stack_with_no_layer": -0.243}, "r2SCAN": {"vacuum_step_hafnia_less_silica_eV": -0.821, "slab_gap_eV": 4.34, "highest_filled_state_shares": {"O": 0.95, "Si": 0.0, "Hf": 0.04, "Dy": 0.0}, "lowest_empty_state_shares": {"O": 0.63, "Si": 0.07, "Hf": 0.05, "Dy": 0.24}, "threshold_shift_V": -1.126, "largest_force_left_eV_per_angstrom": 0.248, "dopants": {"Dy": {"effective_coordination_number": 4.86, "oxygen_bond_angstrom": 2.248, "share_of_its_oxygens_on_Si": 0.51, "share_of_its_oxygens_on_Hf": 0.35}}, "Si_O_Si_bridges": 40, "oxygens_on_one_Si": 16, "O_O_bonds": 0}, "structure_from_the_learned_potentials": {"cell_angstrom": [10.5, 10.5, 30.0], "elements": "O O O O O Si O Si O O O O Si O Si O Si O Si O O O O Si O Si Si Si O Si O O O Si O Si Si O Si Si O O Si O O Si O Si O O O O O O O Si Si O O O O Si O O O O O O Si O O Si O O O O Hf O Hf Hf Hf Hf O O O O O O O Hf O O O O O O Hf O Hf Hf O O O O O O Hf O O O O Hf O Hf O O O Hf O Hf O O O O Hf O O O O O Hf Hf Hf O O Hf Hf O O Hf O Hf Hf Hf O O Dy O O O O O Dy O O Dy Dy Dy Dy Dy O Dy Dy Dy O O O O O O Dy Dy O O", "tags": "111010001010100110011111111010010001111111010010001100111010000001000010112111222221212221211121221211112122112121212222221122122212111112112112111111111111111111111111111111", "positions_angstrom": [[7.273, 3.672, 14.332], [2.598, 7.508, 9.451], [6.413, 4.606, 11.249], [7.817, 4.798, 7.779], [9.981, 3.148, 11.749], [1.522, 1.25, 6.028], [5.402, 3.393, 7.522], [4.64, 0.647, 6.159], [3.89, 5.037, 12.186], [2.52, 8.545, 5.208], [4.202, 4.465, 9.605], [1.077, 5.396, 6.509], [5.905, 10.434, 8.903], [9.558, 6.74, 7.74], [8.636, 4.002, 6.622], [7.507, 10.282, 8.55], [4.944, 5.093, 10.938], [3.071, 0.876, 5.914], [10.462, 2.067, 8.381], [7.485, 6.844, 9.35], [0.84, 8.514, 11.652], [8.49, 9.407, 14.126], [5.736, 0.947, 10.166], [0.173, 4.137, 10.538], [9.332, 1.367, 9.226], [0.869, 9.776, 10.632], [6.32, 7.631, 10.224], [1.106, 8.886, 5.925], [1.773, 8.369, 15.826], [4.436, 5.568, 5.527], [0.708, 10.421, 5.465], [0.71, 3.078, 9.448], [4.964, 9.688, 5.525], [10.241, 6.297, 6.32], [1.336, 2.779, 5.422], [8.804, 0.38, 14.691], [6.461, 2.315, 13.975], [7.967, 0.111, 11.162], [6.467, 0.692, 11.593], [8.65, 0.002, 9.68], [5.004, 6.719, 10.601], [9.37, 5.02, 9.949], [2.011, 4.146, 6.055], [9.881, 9.465, 9.875], [1.316, 8.785, 7.552], [4.153, 4.334, 8.007], [0.66, 0.684, 11.46], [5.995, 3.208, 5.998], [0.04, 7.7, 5.542], [4.352, 5.691, 7.148], [1.185, 5.133, 11.214], [6.294, 4.649, 16.76], [7.597, 3.036, 5.892], [9.241, 5.176, 5.653], [2.156, 9.96, 9.606], [0.275, 1.851, 12.545], [2.6, 7.327, 14.84], [9.753, 3.099, 7.364], [7.004, 8.049, 11.611], [5.626, 4.54, 5.133], [3.855, 8.33, 7.447], [4.02, 8.399, 5.817], [4.667, 7.1, 5.081], [5.421, 1.825, 5.393], [1.115, 1.322, 7.573], [5.606, 8.909, 9.425], [2.792, 3.655, 7.408], [5.012, 0.698, 7.743], [2.661, 8.774, 8.469], [3.067, 4.83, 5.013], [6.791, 2.081, 12.387], [8.626, 5.834, 8.708], [0.248, 0.175, 19.23], [5.793, 0.371, 21.31], [2.312, 2.062, 24.986], [5.915, 1.803, 17.383], [4.116, 9.483, 20.869], [5.829, 8.344, 21.156], [7.562, 8.46, 24.559], [2.31, 5.874, 23.464], [0.561, 8.461, 24.562], [0.562, 3.209, 24.561], [7.562, 6.987, 23.171], [9.322, 0.379, 21.376], [0.561, 9.711, 22.977], [9.305, 5.632, 21.252], [0.562, 1.738, 23.171], [5.812, 7.315, 24.985], [0.562, 4.461, 22.978], [5.862, 6.921, 19.699], [9.309, 9.754, 24.932], [5.668, 7.183, 17.639], [2.268, 3.044, 20.992], [7.627, 0.363, 19.392], [9.31, 2.062, 24.985], [2.502, 6.623, 17.7], [4.062, 8.46, 24.562], [7.56, 1.737, 23.171], [9.282, 1.617, 19.763], [5.811, 5.873, 23.463], [0.525, 5.53, 19.257], [2.284, 5.537, 21.301], [5.922, 5.57, 21.295], [0.694, 8.126, 19.289], [2.311, 7.313, 24.987], [4.114, 7.12, 15.51], [5.81, 0.624, 23.46], [9.311, 7.313, 24.986], [0.5, 2.713, 19.223], [2.321, 0.368, 21.071], [4.059, 4.459, 22.98], [0.602, 9.454, 20.892], [7.561, 9.71, 22.975], [2.304, 6.826, 19.729], [4.059, 9.71, 22.978], [5.865, 3.064, 20.778], [2.309, 9.755, 24.935], [2.31, 0.624, 23.462], [0.562, 6.988, 23.172], [9.311, 0.625, 23.46], [5.811, 2.064, 24.986], [5.81, 4.505, 24.937], [7.642, 5.643, 19.192], [7.816, 2.885, 19.042], [7.561, 3.209, 24.562], [4.061, 1.737, 23.172], [9.295, 3.093, 21.152], [4.061, 6.986, 23.175], [7.559, 4.46, 22.978], [2.308, 4.504, 24.938], [7.589, 4.26, 20.748], [9.312, 5.874, 23.462], [7.557, 9.495, 20.882], [9.165, 4.699, 16.624], [4.891, 2.364, 14.348], [2.171, 1.519, 19.368], [4.048, 4.028, 20.822], [9.311, 4.503, 24.934], [2.31, 8.343, 21.2], [5.845, 1.514, 19.365], [5.812, 9.755, 24.934], [0.566, 4.172, 20.826], [9.37, 6.984, 19.632], [4.061, 3.209, 24.562], [3.07, 7.953, 13.39], [7.359, 1.229, 14.895], [2.981, 3.896, 13.892], [5.593, 10.314, 12.577], [3.175, 3.63, 16.084], [1.552, 2.472, 13.273], [4.565, 9.953, 15.661], [9.374, 8.368, 21.114], [0.419, 9.562, 17.218], [9.611, 7.332, 17.439], [3.905, 2.571, 19.13], [3.914, 8.65, 17.285], [4.257, 5.279, 17.075], [8.131, 4.49, 12.469], [9.026, 8.221, 12.382], [5.061, 8.848, 13.937], [1.848, 5.878, 14.762], [4.061, 1.547, 16.373], [2.442, 6.872, 11.401], [7.663, 3.054, 16.662], [7.605, 8.077, 19.376], [4.013, 7.963, 19.463], [8.895, 6.301, 13.129], [9.679, 1.27, 13.602], [2.296, 0.458, 17.545], [4.467, 10.462, 19.101], [0.547, 5.762, 16.837], [7.642, 6.301, 16.942], [4.166, 5.395, 19.367], [9.535, 0.366, 16.145]]}, "structure_after_r2SCAN": {"cell_angstrom": [10.5, 10.5, 30.0], "elements": "O O O O O Si O Si O O O O Si O Si O Si O Si O O O O Si O Si Si Si O Si O O O Si O Si Si O Si Si O O Si O O Si O Si O O O O O O O Si Si O O O O Si O O O O O O Si O O Si O O O O Hf O Hf Hf Hf Hf O O O O O O O Hf O O O O O O Hf O Hf Hf O O O O O O Hf O O O O Hf O Hf O O O Hf O Hf O O O O Hf O O O O O Hf Hf Hf O O Hf Hf O O Hf O Hf Hf Hf O O Dy O O O O O Dy O O Dy Dy Dy Dy Dy O Dy Dy Dy O O O O O O Dy Dy O O", "tags": "111010001010100110011111111010010001111111010010001100111010000001000010112111222221212221211121221211112122112121212222221122122212111112112112111111111111111111111111111111", "positions_angstrom": [[7.641, 3.711, 14.037], [2.559, 7.49, 9.42], [6.523, 4.675, 11.13], [7.817, 4.798, 7.779], [10.085, 3.162, 11.697], [1.522, 1.25, 6.028], [5.402, 3.393, 7.522], [4.64, 0.647, 6.159], [4.027, 5.115, 12.076], [2.52, 8.545, 5.208], [4.222, 4.421, 9.594], [1.077, 5.396, 6.509], [6.046, 10.468, 8.79], [9.558, 6.74, 7.74], [8.636, 4.002, 6.622], [7.626, 10.189, 8.352], [5.043, 5.13, 10.825], [3.071, 0.876, 5.914], [10.462, 2.067, 8.381], [7.595, 6.92, 9.395], [0.89, 8.585, 11.622], [8.376, 9.381, 13.94], [6.079, 1.115, 9.935], [0.245, 4.147, 10.491], [9.316, 1.379, 9.213], [0.981, 9.801, 10.543], [6.352, 7.675, 10.19], [1.106, 8.886, 5.925], [2.458, 8.505, 15.427], [4.436, 5.568, 5.527], [0.708, 10.421, 5.465], [0.748, 3.104, 9.388], [4.964, 9.688, 5.525], [10.241, 6.297, 6.32], [1.336, 2.779, 5.422], [8.983, 0.293, 14.495], [6.822, 2.363, 13.696], [8.078, -0.115, 10.991], [6.703, 0.77, 11.382], [8.763, -0.088, 9.5], [5.058, 6.716, 10.362], [9.396, 5.028, 9.948], [2.011, 4.146, 6.055], [10.054, 9.457, 9.682], [1.316, 8.785, 7.552], [4.153, 4.334, 8.007], [0.798, 0.768, 11.224], [5.995, 3.208, 5.998], [0.04, 7.7, 5.542], [4.352, 5.691, 7.148], [1.214, 5.174, 11.171], [6.988, 4.814, 16.33], [7.597, 3.036, 5.892], [9.241, 5.176, 5.653], [2.301, 9.98, 9.563], [0.424, 1.843, 12.398], [3.186, 7.424, 14.439], [9.753, 3.099, 7.364], [6.936, 8.002, 11.66], [5.626, 4.54, 5.133], [3.855, 8.33, 7.447], [4.02, 8.399, 5.817], [4.667, 7.1, 5.081], [5.421, 1.825, 5.393], [1.115, 1.322, 7.573], [5.713, 8.999, 9.432], [2.792, 3.655, 7.408], [5.012, 0.698, 7.743], [2.661, 8.774, 8.469], [3.067, 4.83, 5.013], [7.221, 2.114, 12.125], [8.626, 5.834, 8.708], [0.932, 0.262, 18.73], [6.494, 0.43, 20.768], [3.037, 2.127, 24.429], [6.516, 1.985, 16.948], [4.836, 9.53, 20.32], [6.566, 8.408, 20.575], [8.286, 8.525, 24.002], [3.035, 5.939, 22.907], [1.286, 8.526, 24.005], [1.286, 3.275, 24.004], [8.287, 7.052, 22.614], [10.031, 0.438, 20.832], [1.286, 9.777, 22.42], [10.023, 5.697, 20.697], [1.287, 1.804, 22.615], [6.537, 7.38, 24.428], [1.287, 4.526, 22.422], [6.618, 6.991, 19.098], [10.034, 9.819, 24.376], [6.392, 7.3, 17.058], [2.93, 3.104, 20.481], [8.32, 0.457, 18.864], [10.035, 2.127, 24.428], [3.198, 6.689, 17.182], [4.787, 8.525, 24.006], [8.285, 1.802, 22.614], [9.967, 1.699, 19.248], [6.535, 5.938, 22.906], [1.234, 5.594, 18.723], [3.009, 5.589, 20.75], [6.649, 5.66, 20.731], [1.408, 8.211, 18.719], [3.036, 7.378, 24.431], [4.717, 7.148, 15.018], [6.535, 0.689, 22.904], [10.036, 7.378, 24.43], [1.166, 2.81, 18.683], [3.032, 0.422, 20.543], [4.784, 4.525, 22.423], [1.304, 9.506, 20.351], [8.286, 9.776, 22.418], [3.014, 6.889, 19.193], [4.784, 9.775, 22.421], [6.555, 3.147, 20.267], [3.034, 9.82, 24.379], [3.035, 0.69, 22.905], [1.286, 7.053, 22.615], [10.036, 0.69, 22.903], [6.536, 2.129, 24.429], [6.535, 4.57, 24.381], [8.369, 5.729, 18.638], [8.499, 2.981, 18.55], [8.286, 3.274, 24.005], [4.786, 1.803, 22.616], [9.992, 3.157, 20.639], [4.786, 7.051, 22.618], [8.284, 4.526, 22.421], [3.033, 4.57, 24.381], [8.285, 4.354, 20.209], [10.036, 5.939, 22.906], [8.278, 9.557, 20.324], [9.819, 4.759, 16.04], [5.245, 2.476, 13.996], [2.815, 1.598, 18.883], [4.727, 4.088, 20.276], [10.035, 4.568, 24.378], [3.012, 8.397, 20.654], [6.53, 1.588, 18.89], [6.536, 9.82, 24.378], [1.248, 4.241, 20.294], [10.043, 7.035, 19.05], [4.786, 3.274, 24.006], [3.581, 8.075, 12.99], [7.678, 1.305, 14.662], [3.251, 3.823, 13.665], [5.71, 10.523, 12.328], [3.588, 3.742, 15.797], [1.689, 2.457, 13.14], [5.226, 10.045, 15.265], [10.086, 8.418, 20.546], [1.053, 9.558, 16.79], [10.324, 7.335, 16.897], [4.566, 2.604, 18.66], [4.597, 8.711, 16.813], [4.927, 5.354, 16.564], [8.305, 4.676, 12.27], [9.094, 8.277, 12.246], [5.694, 8.833, 13.539], [2.345, 6.016, 14.323], [4.649, 1.56, 16.032], [2.53, 6.887, 11.381], [8.274, 3.184, 16.274], [8.333, 8.186, 18.796], [4.733, 7.996, 18.951], [8.811, 6.489, 13.293], [9.88, 1.052, 13.346], [2.926, 0.517, 17.084], [5.181, 10.506, 18.546], [1.24, 5.69, 16.402], [8.365, 6.453, 16.13], [4.884, 5.44, 18.811], [9.874, 0.162, 15.828]]}, "notes_on_the_results": {"known_limit": "Where our DFT code holds a lanthanide's 4f shell in the core, it uses pslibrary's PAW files with an added f projector. That projector was set by agreement with VASP, so a repeat in VASP isn't wholly independent. "}, "run_times": ["melt and quench of 2 cells with the learned potential PET-MAD, 64 runs (174 atoms): 2,479 to 5,408 s each on 4 vCPUs (AMD EPYC, Intel Xeon).", "r²SCAN relaxation in our DFT code, 127 runs (174 atoms): 151 to 1,354 s each on 16 vCPUs (AMD EPYC, Intel Xeon).", "HSE06 single point in our DFT code, 4 runs (174 atoms): 646 to 1,273 s each on 16 vCPUs (AMD EPYC, Intel Xeon)."]}